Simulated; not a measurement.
{"formula": "Li2HfO3", "space_group": "C2/c", "property": "point defect", "of": {"defect": "O vacancy", "site": ["O", "8f", 0.2298, 0.4243, 0.5135]}, "method": {"name": "DD-RSH-CAM supercell at one k-point, with the atoms held where r²SCAN left them after a search in PBEsol, and corrected for its size", "program": "VASP 6.6.1, with our DFT code for the band gap and the permittivities, and pydefect 0.10.1 for the correction", "known_error": "Seven anion vacancies' levels were 0.2 eV from measured ones on average."}, "notes": ["Each charge's spin was chosen at a k-point that splits degenerate levels, and in PBEsol unless another came close there, so a higher one may be the true one.", "The remaining notes are on the crystal's structure and ground state.", "The gap in r²SCAN is typically 20 to 30% too narrow, by our tests."], "caution": "Some of these results are doubtful; see the notes after them.", "values": {"host_band_gap_eV": 7.67, "stable_charges": [2, 1, 0, -2], "further_charges_may_be_stable": true, "transition_levels": [{"charges": "+2/+1", "above_valence_band_eV": 4.88, "below_conduction_band_eV": 2.8}, {"charges": "+1/0", "above_valence_band_eV": 5.61, "below_conduction_band_eV": 2.06}, {"charges": "0/-2", "above_valence_band_eV": 7.03, "below_conduction_band_eV": 0.64}]}, "structure": {"cell": {"a": 5.363, "b": 8.967, "c": 5.359, "beta": 112.29}, "sites": [["Li", "4e", 0, 0.2407, 0.25], ["Li", "4e", 0, 0.9249, 0.25], ["Hf", "4e", 0, 0.5913, 0.25], ["O", "4c", 0.25, 0.25, 0], ["O", "8f", 0.2298, 0.4243, 0.5135]], "relaxed_in": "r²SCAN", "starting_structure": "a calculated one from the Materials Cloud three-dimensional crystals database, as copied in the data set Massive Atomic Diversity"}, "ground_state": {"method": "r²SCAN", "program": "our DFT code", "energy_above_hull_meV_per_atom": 0, "magnetic_order": "none"}, "notes_on_the_results": {"notes": ["Charges from +2 to −2 were calculated, in a supercell of 96 atoms whose images lie 10.7 Å apart. There, at one mean-value k-point, away from Γ, VASP relaxed 14 defect structures with PBEsol, and then, with r²SCAN, the best at each charge that the defect held. A relaxation stops, often at its first step in the second functional, once it is predicted to gain under 4 meV more in the first or 8 meV in the second, and that gain is counted. One that runs out of steps may have up to 50 meV left. The size correction (after Kumagai and Oba) uses a static permittivity of 19 to 47 by axis. Of two sites it is on the one that is lowest at a charge of +2, by 0.66 eV in PBEsol. Its other charges were started only there, and on another site its levels may differ.", "VASP then ran DD-RSH-CAM on five of the defect's structures and on the perfect cell, with the atoms held. Those are the states that were stable in r²SCAN or might become so, and the hybrid hasn't tested any other charge. The valence-band top is the perfect cell's highest level, moved by r²SCAN's step from its k-point to the true top, and the gap of 7.7 eV is DD-RSH-CAM's by our DFT code. These values leave out spin–orbit coupling, which narrows the ground state's gap by 0.02 eV. DD-RSH-CAM's share of exact exchange falls from 100% at short range to 27% at long range, which is the inverse of the crystal's electronic permittivity, and is half way between at 0.3 Å. Where a band edge is made of d levels whose shell isn't full, DD-RSH-CAM's gap can be far too wide: by 1 to 3 eV in the monoxides from MnO to NiO (Liu et al., 2020, J. Phys.: Condens. Matter 32, 015502). In our tests it is 0.7 eV too wide in TiO₂, whose shell is empty, and in LiCoO₂, whose cobalt has no moment, it is 6.5 eV where HSE06 gives 4.2.", "As the Fermi level rises through the gap, the defect's charge goes from +2 to +1, then 0, then −2. (+2/+1) lies 4.88 eV above the valence-band top and 2.80 eV below the conduction-band bottom. (+1/0) lies 5.61 eV above the valence-band top and 2.06 eV below the conduction-band bottom. (0/−2) lies 7.03 eV above the valence-band top and 0.64 eV below the conduction-band bottom. It takes more than one electron at once, but there the charge −1 lies 0.03 eV higher, so near that a negative U isn't shown.", "Counting from the valence-band top, the study from r²SCAN's energies, in HSE06's gap of 6.0 eV, has (+2/+1) at 3.69 eV; (+1/0) at 4.57 eV; (0/−1) at 5.88 eV; (−1/−2) at 5.92 eV. That puts (+2/+1) 2.32 eV, (+1/0) 1.45 eV, (0/−1) 0.14 eV and (−1/−2) 0.09 eV below HSE06's conduction-band bottom.", "At a charge of +2, its 4 nearest Li (at first 2.03 to 2.38 Å away) move about 0.3 Å outwards, and its 2 nearest Hf (at first 2.09 Å away) move about 0.25 Å outwards. At a charge of +1, with one unpaired electron and 57% of the atoms' spin on two Hf, its 4 nearest Li (at first 2.03 to 2.38 Å away) move about 0.2 Å outwards, and its 2 nearest Hf (at first 2.09 Å away) move about 0.1 Å outwards. At a charge of 0, its 4 nearest Li (at first 2.03 to 2.38 Å away) move about 0.1 Å outwards, and its 2 nearest Hf (at first 2.09 Å away) move by under 0.05 Å on average. At a charge of −2, with two unpaired electrons and 87% of the atoms' spin on two Hf, its 4 nearest Li (at first 2.03 to 2.38 Å away) move about 0.05 Å outwards, and its 2 nearest Hf (at first 2.09 Å away) move about 0.2 Å inwards.", "At a charge of +2, DD-RSH-CAM leaves a force of 0.8 eV/Å, net of any in the perfect cell, on an atom, so that state might gain up to some tenths of an eV by relaxing.", "In the study in r²SCAN, the last electron at a charge of −2 is bound hardly more deeply, if at all, than one that traps itself in the perfect crystal, which gains 0.32 eV with its self-interaction avoided. So it may belong or pass to the host, and that charge may not be stable."]}, "run_times": {"this_property": ["Our DFT code, r²SCAN DFPT permittivity and Born charges with their ground state (12 atoms, 84 k-points, further k-points of its own for the field's response): 10 s on 16 vCPUs (AMD EPYC).", "Our DFT code, RPA@r²SCAN dielectric matrix at one q-point with its ground state (12 atoms, 5 k-points, 1,070 empty bands, 150 eV screening cutoff): 19 s on 16 vCPUs (Intel Xeon).", "Our DFT code, DD-RSH-CAM single point (12 atoms, 60 k-points): 40 s on 16 vCPUs (Intel Xeon).", "Our DFT code, DD-RSH-CAM's screened stand-in single point with band energies (12 atoms, 60 k-points, bands at 3 k-points): 65 s on 16 vCPUs (Intel Xeon).", "Our DFT code, r²SCAN single point (12 atoms, 84 k-points): 6 s on 4 vCPUs (Intel Xeon 6975P-C).", "Our DFT code, HSE06 single point with band energies (12 atoms, 60 k-points, bands at 3 k-points): 42 s on 16 vCPUs (Intel Xeon).", "Our DFT code, r²SCAN single point with band energies (12 atoms, 180 k-points, bands at 4 k-points): 26 s on 4 vCPUs (Intel Xeon 6975P-C).", "Our DFT code, r²SCAN DFPT Γ-point phonons, permittivity and Born charges with their ground state (12 atoms, 84 k-points, further k-points of its own for the field's response): 33 s on 4 vCPUs (AMD EPYC 9R45).", "pydefect, finite-size charge corrections, 20 runs: 2 to 4 s each on 4 vCPUs, summing to 53 s.", "Its runs, timed or not, include those on the perfect crystal, and the semilocal search for the defect's structures."]}}